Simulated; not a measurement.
{"formula": "Ga2Se5", "space_group": "C2/m", "property": "lattice thermal conductivity", "of": {"temperature_K": 300}, "method": {"name": "harmonic phonons by finite displacements in r²SCAN+rVV10", "program": "Our DFT code for the forces and phonopy 4.13 for the interpolation, with our own scripts for the force constants and sums", "known_error": "In our tests of r²SCAN, 11 of 136 crystals with a measured structure had an imaginary mode, and in 7 crystals whose lowest mode was at 20i to 73i cm⁻¹, VASP's lay within 9 cm⁻¹ of it."}, "notes": ["The remaining notes are on the crystal's structure and ground state.", "The gap in r²SCAN+rVV10 is typically 20 to 30% too narrow, by our tests."], "caution": "Some of these results are doubtful; see the notes after them.", "values": {"conductivity_W_per_m_K": null}, "structure": {"cell": {"a": 12.459, "b": 3.781, "c": 9.109, "beta": 125.78}, "sites": [["Ga", "4i", 0.3789, 0, 0.6026], ["Se", "2a", 0, 0, 0], ["Se", "4i", 0.1797, 0, 0.6031], ["Se", "4i", 0.4145, 0, 0.115]], "relaxed_in": "r²SCAN+rVV10", "starting_structure": "a calculated one from the Open Quantum Materials Database"}, "ground_state": {"method": "r²SCAN+rVV10", "program": "our DFT code", "energy_above_hull_meV_per_atom": 33, "magnetic_order": "none"}, "notes_on_the_results": {"notes": ["No conductivity was calculated, since the Boltzmann equation needs every phonon to be real.", "There are imaginary modes at 6 of the 6 wavevectors that were calculated. The lowest calculated mode is 67i cm⁻¹ at Γ. It has 100% of its kinetic energy on Se, and moves the atoms mostly along b. Se moves furthest. So the crystal would distort at 0 K, unless zero-point motion prevents it. Heat can make such a structure stable, which harmonic phonons can't show.", "The remaining notes are on the crystal's structure and ground state.", "An estimate puts this formula's other structure higher. It rests on a stored DFT result in our DFT code's r²SCAN+D4, shifted by a fit to the scale of our DFT code's r²SCAN+rVV10. Only the shift depends on a structure that a learned potential relaxed."]}, "run_times": {"this_property": ["Our DFT code, r²SCAN+rVV10 single point (7 atoms, 192 k-points): 19 s on 4 vCPUs (AMD EPYC).", "Our DFT code, r²SCAN+rVV10 single point, 64 runs: from 8 s (7 atoms, 192 k-points) to 28 s (14 atoms, 96 k-points) on 16 vCPUs (AMD EPYC), summing to 22 min.", "Our DFT code, r²SCAN DFPT permittivity and Born charges with their ground state (7 atoms, 108 k-points, further k-points of its own for the field's response): 2.9 min on 16 vCPUs (Intel Xeon).", "phonopy, phonon spectrum and thermal properties from given force constants (7 atoms): 3 s on 4 vCPUs (AMD EPYC).", "phonopy, phonon density of states from given force constants (7 atoms): 3 s on 4 vCPUs (AMD EPYC).", "Together these used 6.8 vCPU-hours."]}}